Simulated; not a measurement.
{"formula": "LiCaPaF8", "space_group": "I-4", "property": "relaxed structure and formation energy", "method": {"name": "r²SCAN", "program": "dft", "known_error": "On compounds of Pa to Cm in our tests, with or without rVV10, it missed over 50 measured formation enthalpies by 0.07 to 0.08 eV per atom and 147 volumes by 2.2% on average. Its competing phases and elements may have used any of our builds. Put on one zero, their energies agreed within 0.13 meV per atom in nine of ten, but about one magnetic run in fifty ended in another state."}, "notes": ["A learned potential took the relaxation's first steps, and DFT finished it. No distortion of lower symmetry was looked for, except any that an order of spins or orbitals brings, so the crystal may be unstable against one.", "The values with spin–orbit coupling rest on a further run, with no atom moved. All the others leave it out. With Pa to Cm we haven't tested the coupling's effect on the formation energy against measurement, and it can differ much between functionals and between programs.", "The hull is built from a list of measured and predicted phases of these elements, in the same method. Most of those were relaxed by a learned potential and then loosely by DFT, which in a few left the potential's cell as it was.", "In our tests the cohesive energies of Th to Cm missed by up to 1 eV per atom.", "A label such as F1 counts that element's sites, in the structure's order.", "The formation energy is relative to bcc Li, fcc Ca, tetragonal Pa and F₂ molecules.", "Our list of phases has no other structure of this formula, so none was compared.", "Few compounds of Pa have been made, so a missing competing phase is likelier than usual.", "Protactinium has no stable isotope, so this crystal is radioactive.", "Where empty 5f levels set the gap, that in r²SCAN can be far narrower than a hybrid functional's, and we haven't tested it against measurement.", "With spin–orbit coupling a gap in r²SCAN is usually too narrow, so it needn't be nearer the real one than the gap without."], "values": {"formation_energy_eV_per_atom": -3.95, "energy_above_hull_meV_per_atom": 0, "cohesive_energy_eV_per_atom": 5.5, "band_gap_eV": 4.82, "gap_is_direct": true, "least_direct_gap_eV": 4.82, "density_g_per_cm3": 4.74, "volume_Å3_per_atom": 13.69, "magnetic_order": "none", "formation_energy_with_spin_orbit_eV_per_atom": -3.961, "band_gap_with_spin_orbit_eV": 4.43, "least_direct_gap_with_spin_orbit_eV": 4.44, "dimensions_of_bonding": 3, "is_polar": false, "nearest_neighbours_Å": {"Li–F": 1.91, "Pa–F": 2.18, "Ca–F": 2.3}, "neighbours": {"Li": "4 F at 1.91 Å [LiF₄, with angles of 101 and 128°]", "Ca": "8 F (4 at 2.30 and 4 at 2.41 Å) [CaF₈ triangular dodecahedron]", "Pa": "8 F (4 at 2.18 and 4 at 2.24 Å) [PaF₈ triangular dodecahedron]", "F1": "1 Pa at 2.18 Å and 1 Ca at 2.30 Å", "F2": "1 Li at 1.91 Å, 1 Pa at 2.24 Å and 1 Ca at 2.41 Å"}, "shortest_distances_of_other_pairs_Å": {"Li–Pa": 3.72, "Li–Ca": 3.78, "Ca–Pa": 3.78}, "lowest_mixture_of_other_formulas": [{"formula": "LiPaF6", "space_group": "R-3", "share_of_atoms": 0.727, "formation_energy_eV_per_atom": -3.839, "structure_is_from": "OQMD"}, {"formula": "CaF2", "space_group": "Fm-3m", "share_of_atoms": 0.273, "formation_energy_eV_per_atom": -4.245, "structure_is_from": "the Materials Project"}], "energy_above_that_mixture_meV_per_atom": 0}, "structure": {"cell": {"a": 5.262, "c": 10.873}, "sites": [["Li", "2a", 0, 0, 0], ["Ca", "2c", 0, 0.5, 0.25], ["Pa", "2b", 0, 0, 0.5], ["F", "8g", 0.1679, 0.2047, 0.654], ["F", "8g", 0.1733, 0.724, 0.0763]], "relaxed_in": "r²SCAN", "before_relaxation": {"source": "a calculated one, made by putting other elements into a structure from the Materials Project or the Crystallography Open Database and relaxing it with the learned potential PET-OMat", "space_group": "I-4", "cell": {"a": 5.344, "c": 11.034}, "sites": [["Li", "2a", 0, 0, 0], ["Ca", "2c", 0, 0.5, 0.25], ["Pa", "2b", 0, 0, 0.5], ["F", "8g", 0.1692, 0.1982, 0.6533], ["F", "8g", 0.1784, 0.7261, 0.0747]]}}, "notes_on_the_results": {"notes": ["Through its 4 F, Li shares corners with 4 Ca and 4 Pa. Through its 8 F, Ca shares edges with 4 Pa, and corners with 4 Li. Through its 8 F, Pa shares edges with 4 Ca, and corners with 4 Li.", "No moments survive from a start with parallel spins.", "The band gap is direct, at a point near k = (0.11, 0.17, 0). The conduction bands are as low at Γ, to within 0.01 eV. Here k is in the reciprocal axes of the conventional cell."]}, "run_times": {"relaxation_and_ground_state": ["r²SCAN single point, 3 runs (11 atoms): from 7 s (36 k-points) to 14 s (245 k-points) on 4 vCPUs (Intel Xeon), summing to 31 s.", "r²SCAN relaxation (11 atoms, 75 k-points, 6 steps): 17 s on 4 vCPUs (Intel Xeon).", "r²SCAN single point with band energies, 2 runs (11 atoms, 75 k-points): 13 s (bands at 28 k-points) and 21 s (bands at 81 k-points) on 4 vCPUs (Intel Xeon).", "r²SCAN+SOC single point with band energies (11 atoms, 36 k-points, bands at 12 k-points): 22 s on 4 vCPUs (Intel Xeon).", "r²SCAN+SOC single point with band energies (11 atoms, 36 k-points, with a search for the band edges over many further k-points): 8 s on 16 vCPUs (Intel Xeon).", "Together these used 9.1 vCPU-minutes."]}}